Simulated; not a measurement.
{"formula": "KTcP", "space_group": "P4/nmm", "property": "orbital make-up of the electronic states", "method": {"name": "r²SCAN+rVV10, with Löwdin's projections of the states", "program": "our DFT code", "known_error": "In our tests on 61 crystals, our DFT code and VASP agreed within 0.05 eV on a centre and 1 point on a share nine times in ten, but another choice of orbitals often changes a share by 10 to 60% of itself, and typically moves a centre by 0.1 eV, or by 0.3 for an early metal's d and 0.7 for a metal's p."}, "notes": ["Our DFT code projects the states on free atoms' orbitals, made orthogonal by Löwdin's method, and our own script averages over energy, so counts and shares are approximate.", "A shell's centre is the mean energy of the middle 80% of its filled states, over all its element's atoms, and its marks are the means around their 10% and 90% points. Its count includes its share of the bonds, so a formally empty shell has one too.", "Energies are from the Fermi level, and states are counted down to −12 eV, or −17 for K 3p and P 3p. A shell may have gaps between its marks, so its centre is a mean and needn't be a level. Weight in a distant band can pull a mark far out, and the centre too.", "Densities of states are of both spins, and are converged to about 5%, except beside narrow peaks and in dips. Those at the Fermi level are averaged over about 0.1 eV, so beside a steep edge they take in its tail.", "The empty d shell of K isn't projected on, though those of Ca, Sr and Ba are. So the other atoms' figures take in part of that weight, and can read up to about a fifth higher than they would beside one of those three.", "The rest of the states lies in shells that aren't named, such as most elements' outer s, or in no orbital, as between the atoms. Most metals' empty p shells aren't projected on, so their neighbours' counts and shares take in part of that weight."], "values": {"filled_shells": {"K 3p": {"electrons_per_atom": 6.0, "centre_eV": -15.28, "lower_mark_eV": -15.4, "upper_mark_eV": -15.2}, "Tc 4d": {"electrons_per_atom": 6.3, "centre_eV": -2.51, "lower_mark_eV": -5.6, "upper_mark_eV": -0.4}, "P 3p": {"electrons_per_atom": 3.8, "centre_eV": -3.78, "lower_mark_eV": -5.3, "upper_mark_eV": -1.5}}, "states_at_the_fermi_level_per_eV_per_atom": 0.67, "mean_states_per_eV_per_atom_in_ranges_from_the_fermi_level": {"−1.5 to 0 eV": 0.71, "−0.3 to 0 eV": 0.74, "0 to 0.3 eV": 0.76, "0 to 1.5 eV": 0.52}, "shares_at_the_fermi_level_percent": {"Tc 4d": 72, "P 3p": 10, "the rest": 18}, "states_at_the_fermi_level_per_eV_per_atom_of_its_element": {"Tc 4d": 1.46, "P 3p": 0.2}}, "structure": {"origin_choice": 2, "cell": {"a": 3.934, "c": 10.404}, "sites": [["K", "2c", 0.25, 0.25, 0.2917], ["Tc", "2a", 0.75, 0.25, 0], ["P", "2c", 0.25, 0.25, 0.8713]], "relaxed_in": "r²SCAN+rVV10", "starting_structure": "a calculated one from the Open Quantum Materials Database"}, "ground_state": {"method": "r²SCAN+rVV10", "program": "our DFT code", "energy_above_hull_meV_per_atom": 16, "magnetic_order": "none"}, "notes_on_the_results": {"notes": ["Within 1.5 eV of the Fermi level the density of states, per eV and atom and averaged over about 0.1 eV, is highest (1.10) at −0.70 eV. It stays above half of that from −1.13 to +0.47 eV. Within 1.5 eV of the Fermi level it is lowest (0.26) at +1.45 eV."]}, "run_times": {"this_property": ["Our DFT code, r²SCAN+rVV10 single point with density of states (6 atoms, 324 k-points, 2,023-point k-mesh for the density of states): 13 s on 16 vCPUs (Intel Xeon)."]}}